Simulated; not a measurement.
{"formula": "Ti3Mn2RuSi3", "space_group": "Amm2", "property": "surface energy and work function", "of": {"face": "(0 1 0)", "terminations": ["Mn, with Si at 0.42 Å beneath it as cut", "TiRuSi, with Mn at 1.44 Å beneath it as cut"]}, "method": {"name": "r²SCAN on a slab", "program": "dft", "known_error": "In our r²SCAN tests on four faces of Fe and Ni, work functions were 0.25 to 1.0 eV too low, and Fe's mean surface energy matched measurement; other magnets' are untested."}, "notes": ["The slab was started in the crystal's magnetic order, and no other was tried at the face.", "The surface stress is rough: in our test on one face of a metal, it went from 0.8 to 1.9 N/m with the mesh and the thickness.", "The moments are sizes, for each element's outermost atoms, however deep those lie. Each is within a sphere whose radius is about 0.4 of its atom's shortest bond, so a change in that bond at the face changes the value by that alone.", "The slab's two sides differ, so its energy and stress are their means, and any pair of numbers is in the order of the terminations.", "The slab is bare and stoichiometric. A learned potential (PET-OMat) chose its cut and starting positions, from which r²SCAN relaxed it, with its middle held. A reconstruction may have been missed, and no other thickness was tried.", "The remaining notes are on the crystal's structure and ground state.", "r²SCAN can give a metal moments that are too large, or that the real one lacks, and can choose the wrong order."], "values": {"mean_surface_energy_J_per_m2": 2.39, "work_function_eV": [4.32, 4.53], "mean_tensile_surface_stress_averaged_over_directions_N_per_m": 1.9, "outer_atoms_move_out_from_slab_middle_A": [{"Mn": 0.18}, {"Si": 0.23, "Ti": -0.1, "Ru": -0.08}], "moment_within_spheres_of_topmost_atoms_μB": [{"Mn": 4.15, "Ti": 0.36}, {"Mn": 3.04, "Ti": 0.51}], "their_moment_within_spheres_in_the_crystal_μB": [{"Mn": 2.3, "Ti": 0.41}, {"Mn": 2.32, "Ti": 0.01}]}, "structure": {"cell": {"a": 3.369, "b": 11.249, "c": 6.54}, "sites": [["Ti", "2a", 0, 0, 0], ["Ti", "4d", 0, 0.2084, 0.3851], ["Mn", "4e", 0.5, 0.1286, 0.7194], ["Ru", "2b", 0.5, 0, 0.3433], ["Si", "2a", 0, 0, 0.5993], ["Si", "4e", 0.5, 0.1659, 0.091]], "relaxed_in": "r²SCAN", "starting_structure": "a calculated one from the Open Quantum Materials Database", "slab": {"atoms": 18, "thickness_A": 11.2, "surface_cell": {"a": 3.37, "b": 6.54, "gamma": 90.0}}}, "ground_state": {"method": "r²SCAN", "program": "dft", "energy_above_hull_meV_per_atom": 30, "magnetic_order": "ferrimagnetic"}, "notes_on_the_results": {"notes": ["The cut breaks 13.6 Ti–Si (2.58 to 2.73 Å), 9.1 Mn–Si (2.36 Å), 9.1 Ti–Mn (2.88 Å), 9.1 Ti–Ru (2.90 Å), 9.1 Ti–Ti (3.37 to 3.44 Å), 4.5 Mn–Mn (2.89 Å), 4.5 Mn–Ru (2.85 Å) and 4.5 Ru–Si (2.49 Å) bonds per nm², for the two new faces together."]}, "run_times": {"this_property": ["The learned potential PET-OMat, first guess at the structure, which DFT may not use (18 atoms): 10 s on 4 vCPUs (Intel Xeon).", "The learned potential PET-OMat, screening and relaxations of candidate slabs, 3 runs (at most 96 atoms): from 51 s (1 face) to 4.9 min (12 faces) on 16 vCPUs (AMD EPYC), summing to 7.6 min.", "r²SCAN relaxation in a fixed cell, 5 runs (spin-polarised, cell with vacuum): from 72 s (18 atoms, 66 k-points, 5 steps) to 8.9 min (90 atoms, 15 k-points, 7 steps) on 16 vCPUs, summing to 17 min.", "r²SCAN single point, 9 runs (spin-polarised): from 73 s (18 atoms, 918 k-points) to 8.4 min (90 atoms, 32 k-points, cell with vacuum) on 16 vCPUs, summing to 30 min.", "Together these used 14 vCPU-hours.", "These runs were for 5 cuts of its faces together."]}}